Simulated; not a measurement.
{"formula": "BaAgF6", "space_group": "P-1", "property": "band gap and magnetic moments under pressure", "method": {"name": "r²SCAN, from cells of slightly less and more volume with the shape and atoms relaxed, at 0 K", "program": "dft", "known_error": "In our tests of r²SCAN on nine mostly stiff crystals without moments, the gap's dE/d ln V was on average 1.0 eV from the measured one and its dE/dP 7 meV per GPa, though a soft crystal's error per GPa can be many times that, and those tests say nothing of a magnet's slopes."}, "notes": ["The remaining notes are on the crystal's structure and ground state.", "r²SCAN can choose the wrong magnetic order, or give one to a crystal that really has none."], "caution": "Some of these results are doubtful; see the notes after them.", "structure": {"cell": {"a": 4.713, "b": 5.075, "c": 4.982, "alpha": 96.56, "beta": 98.29, "gamma": 98.62}, "sites": [["Ag", "1d", 0.5, 0, 0], ["Ba", "1g", 0, 0.5, 0.5], ["F", "2i", 0.1587, 0.7696, 0.0613], ["F", "2i", 0.269, 0.0593, 0.6672], ["F", "2i", 0.433, 0.3439, 0.2427]], "relaxed_in": "r²SCAN", "starting_structure": "a calculated one from the Alexandria database"}, "values": {"gap_slope_with_pressure_meV_per_GPa": -11.0, "gap_slope_with_log_volume_eV": 0.45, "least_direct_gap_slope_with_log_volume_eV": 0.44, "log_moment_slope_with_log_volume": -0.08, "hydrostatic_bulk_modulus_GPa": 41.0}, "ground_state": {"method": "r²SCAN", "program": "dft", "energy_above_hull_meV_per_atom": 0, "band_gap_eV": 0.72, "magnetic_order": "antiferromagnetic"}, "notes_on_the_results": {"notes": ["With 2% less and more volume (steps of 0.02 in ln V), and the shape and atoms relaxed, in the same magnetic order, the pressure changes by +0.87 and −0.77 GPa, which is a bulk modulus of 41.0 GPa. Each 1% of volume changes a by 0.26%, b by 0.36% and c by 0.42%, and the angles too.", "The r²SCAN gap changes by −7 meV when squeezed and by +11 meV when stretched, so dE/d ln V is 0.45 eV and dE/dP is −11.0 meV per GPa.", "The least direct gap changes by −7 meV when squeezed and by +11 meV when stretched, so its dE/d ln V is 0.44 eV and its dE/dP is −10.8 meV per GPa.", "The integral of the spin density's size, which is 0.13 μB per atom, changes by +0.15% when squeezed and by −0.17% when stretched, so d ln m/d ln V is −0.08.", "A slope of under 1 eV in the volume is within the method's error, so even its sign is unsure.", "The remaining notes are on the crystal's structure and ground state.", "Without a U, the gap in r²SCAN of a compound with moments on an open d shell can be several times too narrow."]}, "run_times": {"this_property": ["r²SCAN relaxation in a fixed cell, 11 runs (16 atoms, 168 k-points, spin-polarised): from 13 s (2 steps) to 54 s (6 steps) on 16 vCPUs, summing to 6.0 min.", "r²SCAN single point with band energies, 3 runs (16 atoms, 168 k-points, bands at 75 k-points, spin-polarised): 16 to 24 s each on 16 vCPUs (AMD EPYC), summing to 56 s.", "Together these used 1.9 vCPU-hours."]}}